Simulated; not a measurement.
{"formula": "Cs2SrMgAs2", "space_group": "P-4m2", "property": "spin–orbit splittings at the band edges", "method": {"name": "r²SCAN with spin–orbit coupling", "program": "dft", "known_error": "In our tests on 11 semiconductors with no atom heavier than tellurium, r²SCAN's split-off energies were typically 5% under the measured ones (in Carrier and Wei, arXiv:cond-mat/0403409), while its gaps are usually too narrow, and its spin splittings have had only one test against measurement (Sakano et al., arXiv:1205.3005)."}, "notes": ["The bands, and so the gap, were made self-consistent with spin–orbit coupling, with no atom moved.", "The remaining notes are on the crystal's structure and ground state.", "The gap in r²SCAN+rVV10 is typically 20 to 30% too narrow, by our tests."], "structure": {"cell": {"a": 5.029, "c": 8.374}, "sites": [["Cs", "2g", 0, 0.5, 0.3683], ["Sr", "1a", 0, 0, 0], ["Mg", "1b", 0.5, 0.5, 0], ["As", "2g", 0, 0.5, 0.8134]], "relaxed_in": "r²SCAN+rVV10", "starting_structure": "a calculated one from the Open Quantum Materials Database"}, "values": {"r²SCAN_gap_without_the_coupling_eV": 1.38, "r²SCAN_gap_with_the_coupling_eV": 1.38, "valence_top_at": "A", "conduction_bottom_at": "Γ", "valence_spin_splitting_meV": 0, "valence_spin_splitting_coefficient_α_eV_Å": "under 0.05", "conduction_spin_splitting_meV": 0, "conduction_spin_splitting_coefficient_α_eV_Å": 0.06}, "ground_state": {"method": "r²SCAN+rVV10", "program": "dft", "energy_above_hull_meV_per_atom": 57, "magnetic_order": "none"}, "notes_on_the_results": {"notes": ["Without the coupling, neither edge is a threefold level that lies clear of the other bands, so no split-off energy is given.", "Spins at the valence edge: the band's two branches lie within 1 meV of each other. Near A they have no splitting that is linear in k, or one with a coefficient under 0.05 eV Å. The fit gives about 0.035, which is too small to be resolved here.", "Spins at the conduction edge: the band's two branches lie within 1 meV of each other. Near Γ they part by 2αk, with a linear coefficient α of 0.06 eV Å across [0 0 1] and next to nothing along it. The spins turn the opposite way to k as k goes round the point, in Dresselhaus's pattern. Their component along any one axis makes up at most 50% of their squared length, with each direction of k weighted by its splitting squared. Rashba's pattern makes up 0% of the spins' squared length, with the same weights."]}, "run_times": {"this_property": ["r²SCAN single point, 2 runs (6 atoms): 10 s (75 k-points) and 13 s (192 k-points) on 4 vCPUs (Intel Xeon).", "r²SCAN single point with band energies, 2 runs (6 atoms, 75 k-points): 8 s (bands at 6 k-points) and 14 s (bands at 40 k-points) on 4 vCPUs (Intel Xeon).", "r²SCAN+SOC single point with band energies (6 atoms, 75 k-points, with a search for the band edges over many further k-points): 17 s on 16 vCPUs (AMD EPYC).", "Together these used 7.5 vCPU-minutes."]}}